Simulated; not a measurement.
{"formula": "AcWO4", "space_group": "C2/c", "property": "relaxed structure and formation energy", "method": {"name": "r²SCAN+U (U = 3 eV on W)", "program": "dft", "known_error": "On oxides and halides with a U in our tests, it missed measured formation enthalpies by 0.03 eV per atom and volumes by 1% on average."}, "notes": ["The values with spin–orbit coupling rest on a further run, with no atom moved and the spins started along c. All the others leave it out.", "The hull is built from a list of measured and predicted phases of these elements, in the same method. Most of those were relaxed by a learned potential and then loosely by DFT, which in a few left the potential's cell as it was.", "The energies of the metals with a U, and of O₂, F₂ and Cl₂, each have a shift that is fitted to measured formation enthalpies.", "A label such as O1 counts that element's sites, in the structure's order.", "The formation energy is relative to fcc Ac, W's fitted energy and O₂'s fitted energy.", "Actinium has no stable isotope, so this crystal is radioactive.", "The formation energy isn't corrected for spin–orbit coupling.", "The gap in r²SCAN+U may be too narrow, but a U on Mo or W can also open a gap in a crystal that is really a metal.", "The magnetic orders were compared without spin–orbit coupling, which is strong on W, and can change which is lowest.", "r²SCAN+U can choose the wrong magnetic order, or give one to a crystal that really has none.", "A U can give moments to a compound with one d electron that really has none, as it does the metal SrVO₃, and VO₂, whose ions really pair."], "caution": "Some of these results are doubtful; see the notes after them.", "values": {"formation_energy_eV_per_atom": -2.925, "energy_above_hull_meV_per_atom": 77, "band_gap_eV": 1.48, "gap_is_direct": false, "least_direct_gap_eV": 1.67, "density_g_per_cm3": 8.98, "volume_Å3_per_atom": 14.63, "magnetic_order": "antiferromagnetic", "kind_of_order_is_decided_in_this_method": false, "net_moment_μB_per_formula_unit": 0.0, "band_gap_with_spin_orbit_eV": 1.48, "dimensions_of_bonding": 3, "is_polar": false, "nearest_neighbours_Å": {"W–O": 1.87, "Ac–O": 2.52}, "neighbours": {"Ac": "8 O at 2.52 to 2.73 Å", "W": "6 O (2 at 1.87, 2 at 1.94 and 2 at 2.29 Å)", "O1": "1 W at 1.87 Å and 2 Ac at 2.52 and 2.55 Å", "O2": "2 W at 1.94 and 2.29 Å (105° apart) and 2 Ac at 2.60 and 2.73 Å"}, "shortest_distances_of_other_pairs_Å": {"W–W": 3.38, "Ac–W": 3.67, "Ac–Ac": 3.97}, "lowest_mixture_of_other_formulas": [{"formula": "Ac2W2O9", "space_group": "P-1", "share_of_atoms": 0.722, "formation_energy_eV_per_atom": -3.027, "structure_is_by_analogy": true}, {"formula": "Ac2WO6", "space_group": "P2_12_12_1", "share_of_atoms": 0.25, "formation_energy_eV_per_atom": -3.266, "structure_is_by_analogy": true}, {"formula": "W", "share_of_atoms": 0.028}], "energy_above_that_mixture_meV_per_atom": 77}, "structure": {"cell": {"a": 7.26, "b": 11.851, "c": 5.191, "beta": 128.17}, "sites": [["Ac", "4e", 0, 0.1345, 0.25], ["W", "4e", 0, 0.591, 0.25], ["O", "8f", 0.1267, 0.3008, 0.6385], ["O", "8f", 0.2161, 0.4687, 0.1916]], "relaxed_in": "r²SCAN+U (U = 3 eV on W)", "before_relaxation": {"source": "a calculated one from the Alexandria database", "space_group": "C2/c", "cell": {"a": 7.322, "b": 11.851, "c": 5.248, "beta": 127.57}, "sites": [["Ac", "4e", 0, 0.137, 0.25], ["W", "4e", 0, 0.5886, 0.25], ["O", "8f", 0.1347, 0.2992, 0.6475], ["O", "8f", 0.2137, 0.4686, 0.2043]]}}, "notes_on_the_results": {"notes": ["DFT reaches this structure both by itself and after a learned potential has taken the relaxation's first steps. No distortion of lower symmetry was looked for, except any that an order of spins or orbitals brings, so the crystal may be unstable against one.", "The lowest orders that were compared lie within 1 meV per magnetic atom of each other, so in this method the crystal would order only below about 10 K, if at all, unless other pairs of spins couple more strongly.", "Through its 8 O, Ac shares edges with 4 Ac and 4 W, and corners with 4 W. Through its 6 O, W shares edges with 4 Ac and 2 W, and corners with 4 Ac.", "Another structure of this formula, one built by analogy in space group I4_1/a, lies 13 meV per atom above the crystal.", "The lowest calculated mixture of competing phases rests on the fitted energy of W, with which that metal's compounds are usually off by 0.1 eV for each of its atoms, and seldom by over 0.3. Alloys and other metal-rich compounds of W are left out in r²SCAN+U, and one of them might lower the mixture.", "The magnetic order is undecided, since the lowest states are too close to rank with confidence.", "The gap depends on the order: in r²SCAN+U and on the same k-points, another state, with a net moment of 1.0 μB per formula unit, has a gap that is 0.33 eV narrower.", "Occupations of the d shells' natural orbitals, out of 1 for each spin, with U = 3 eV on W: W, majority 0.96, 0.37, 0.35, 0.30 × 2 and minority 0.36, 0.34, 0.29, 0.27, 0.20.", "The electrons with a U may settle in several states, and this is the lowest that a search found in this cell.", "The band gap is indirect, from a point near k = (0.42, 0, −0.1) to the zone-boundary point k = (0, 1, 0). The least direct gap lies at the zone-boundary point k = (0, 1, 0). Here k is in the reciprocal axes of the conventional cell.", "A U works against bonds between atoms of Mo or W, and favours moments in their place. In our tests the U stretched the Mo–Mo pairs of four halides 0.6 to 0.7 Å beyond their measured lengths, which r²SCAN alone missed by 0.2 to 0.3. It stretched two other crystals' by 0.2, and left several as they were. In this crystal, atoms of Mo or W have moments, and their polyhedra share edges or faces. Not all such neighbours really bond. But if these do, their moments, their couplings and the gap may be false, and a form with shorter bonds may be more stable. An oxide may also seem much more stable than it is: of 36 with such moments, the U lowered the energy above the hull in 28, and by over 100 meV per atom in 11."]}, "run_times": {"relaxation_and_ground_state": ["The learned potential PET-MAD, first guess at the structure, which DFT may not use (12 atoms): 12 s on 4 vCPUs (Intel Xeon).", "r²SCAN+U single point, 15 runs: from 17 s (12 atoms, 54 k-points, spin-polarised, light settings) to 82 s (24 atoms, 18 k-points, spin-polarised, light settings) on 4 vCPUs (Intel Xeon), summing to 9.7 min.", "r²SCAN+U single point, 8 runs (spin-polarised): from 10 s (24 atoms, 24 k-points, light settings) to 66 s (12 atoms, 224 k-points) on 16 vCPUs, summing to 4.0 min.", "r²SCAN+U search for the lowest filling of the orbitals, 3 runs (12 atoms, 16 k-points, spin-polarised, light settings): 47 s to 1.9 min each on 4 vCPUs (Intel Xeon), summing to 4.0 min.", "r²SCAN+U relaxation, 3 runs (12 atoms, spin-polarised): from 56 s (36 k-points, 8 steps) to 4.0 min (224 k-points, 6 steps) on 16 vCPUs (Intel Xeon), summing to 8.0 min.", "r²SCAN+U single point with band energies, 2 runs (12 atoms, 224 k-points, spin-polarised): 60 s (bands at 16 k-points) and 1.7 min (bands at 112 k-points) on 16 vCPUs (Intel Xeon).", "r²SCAN+U single point with band energies (12 atoms, 36 k-points, bands at 12 k-points, spin-polarised): 2.0 min on 4 vCPUs (Intel Xeon).", "r²SCAN+U+SOC single point with band energies (12 atoms, 36 k-points, bands at 12 k-points): 64 s on 16 vCPUs (AMD EPYC).", "Together these used 5.3 vCPU-hours."]}}